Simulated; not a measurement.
{"formula": "Ca3Ni7C2", "space_group": "R-3m", "property": "plasma frequency and Fermi velocity", "method": {"name": "r²SCAN", "program": "The DFT code and BoltzTraP2 26.3.1", "known_error": "In our tests on 28 metals, its plasma frequencies missed the measured ones by 13% in the median and were mostly too high, most of all in the magnets Fe and FeSn, at 1.7 and 2.6 times the measured."}, "notes": ["BoltzTraP2 interpolated the bands from 396 irreducible k-points. The sums over the Fermi surface are at 300 K, without spin–orbit coupling. The plasma frequency is Drude's, unscreened. All electrons are taken to have one mean free path λ, which isn't calculated. Correlations that make electrons heavier are left out."], "structure": {"cell": {"a": 5.116, "c": 20.705}, "sites": [["Ca", "3a", 0, 0, 0], ["Ca", "6c", 0, 0, 0.146], ["Ni", "3b", 0, 0, 0.5], ["Ni", "18h", 0.1637, 0.8363, 0.3943], ["C", "6c", 0, 0, 0.3307]], "relaxed_in": "r²SCAN", "starting_structure": "a calculated one, made by putting other elements into a structure from the Materials Project or the Crystallography Open Database and relaxing it with the learned potential PET-OMat"}, "values": {"plasma_frequency_eV": 2.01, "rms_fermi_velocity_1e5_m_per_s": 2.52, "resistivity_times_mean_free_path_1e-16_ohm_m2": 34.6, "lowest_plasma_frequency_eV": 2.01, "highest_plasma_frequency_eV": 2.02, "resistivity_times_mean_free_path_along_best_axis_1e-16_ohm_m2": 33.9, "resistivity_times_mean_free_path_along_worst_axis_1e-16_ohm_m2": 36.0}, "ground_state": {"method": "r²SCAN", "program": "dft", "energy_above_hull_meV_per_atom": 23, "magnetic_order": "none"}, "notes_on_the_results": {"notes": ["The plasma frequency is 2.01 eV in the ab plane and 2.02 along c, with a root mean square of 2.01. On their own k-mesh, these sums have 0.32 states per eV and atom at the Fermi level.", "The resistivity times λ is 33.9 × 10⁻¹⁶ Ω m² in the ab plane and 36.0 along c, with a harmonic mean of 34.6."]}, "run_times": {"this_property": ["r²SCAN single point with band energies (12 atoms, 320 k-points, bands at 58 k-points): 27 s on 4 vCPUs (AMD EPYC).", "r²SCAN single point with band energies, 4 runs (12 atoms, 320 k-points): from 15 s (bands at 165 k-points) to 24 s (bands at 320 k-points) on 16 vCPUs, summing to 85 s.", "BoltzTraP2, band interpolation and Boltzmann transport, 3 runs (12 atoms): from 4 s (6 bands, 396 irreducible k-points) to 6 s (6 bands, 165 irreducible k-points) on 4 vCPUs, summing to 15 s.", "Together these used 25 vCPU-minutes."]}}